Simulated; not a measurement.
{"formula": "PtSe2Br6", "space_group": "P-1", "property": "relaxed structure and formation energy", "method": {"name": "r²SCAN+rVV10", "program": "dft", "known_error": "On crystals of molecules or chains in our tests, it missed measured formation enthalpies by 0.07 eV per atom and volumes by 3% on average. Its competing phases and elements may have used any of our builds. Put on one zero, their energies agreed within 0.13 meV per atom in nine of ten, but about one magnetic run in fifty ended in another state."}, "notes": ["The values with spin–orbit coupling rest on a further run, with no atom moved. All the others leave it out.", "The hull is built from a list of measured and predicted phases of these elements, in the same method. Most of those were relaxed by a learned potential and then loosely by DFT, which in a few left the potential's cell as it was.", "In our tests the cohesive energies of 22 transition metals missed by 0.4 eV per atom on average, and a compound carries its elements' errors in proportion.", "The cohesive energy is relative to free atoms, and not to free molecules.", "A label such as Br1 counts that element's sites, in the structure's order.", "The formation energy is relative to fcc Pt, trigonal Se and solid Br₂.", "Our list of phases has no other structure of this formula, so none was compared.", "With spin–orbit coupling a gap in r²SCAN+rVV10 is usually too narrow, so it needn't be nearer the real one than the gap without."], "caution": "Some of these results are doubtful; see the notes after them.", "values": {"formation_energy_eV_per_atom": -0.217, "energy_above_hull_meV_per_atom": 60, "cohesive_energy_eV_per_atom": 2.49, "band_gap_eV": 1.64, "gap_is_direct": true, "least_direct_gap_eV": 1.64, "density_g_per_cm3": 5.11, "volume_Å3_per_atom": 30.06, "magnetic_order": "none", "formation_energy_with_spin_orbit_eV_per_atom": -0.208, "band_gap_with_spin_orbit_eV": 1.48, "least_direct_gap_with_spin_orbit_eV": 1.48, "dimensions_of_bonding": 0, "is_polar": false, "nearest_neighbours_Å": {"Se–Br": 2.34, "Pt–Se": 2.39, "Pt–Br": 2.45}, "neighbours": {"Pt": "2 Se at 2.39 Å and 2 Br at 2.45 Å [PtSe₂Br₂ square, angles 82 to 98°]", "Se": "2 Br at 2.34 and 2.36 Å and 1 Pt at 2.39 Å", "Br1": "1 Se at 2.36 Å", "Br2": "1 Se at 2.34 Å", "Br3": "1 Pt at 2.45 Å"}, "lowest_mixture_of_other_formulas": [{"formula": "PtSe2Br12", "space_group": "C2/m", "share_of_atoms": 0.667, "formation_energy_eV_per_atom": -0.226, "structure_is_by_analogy": true}, {"formula": "PtSe2Br2", "space_group": "C2/m", "share_of_atoms": 0.333, "formation_energy_eV_per_atom": -0.378, "structure_is_by_analogy": true}], "energy_above_that_mixture_meV_per_atom": 60}, "structure": {"cell": {"a": 5.175, "b": 6.404, "c": 8.653, "alpha": 103.49, "beta": 96.69, "gamma": 100.3}, "sites": [["Pt", "1a", 0, 0, 0], ["Se", "2i", 0.3129, 0.2717, 0.2072], ["Br", "2i", 0.0621, 0.548, 0.2287], ["Br", "2i", 0.283, 0.1891, 0.4548], ["Br", "2i", 0.3244, 0.1037, 0.8321]], "relaxed_in": "r²SCAN+rVV10", "before_relaxation": {"source": "a calculated one, made by putting other elements into a structure from the Materials Project or the Crystallography Open Database and relaxing it with the learned potential PET-OMat", "space_group": "P-1", "cell": {"a": 5.141, "b": 7.559, "c": 9.603, "alpha": 105.37, "beta": 95.11, "gamma": 91.9}, "sites": [["Pt", "1a", 0, 0, 0], ["Se", "2i", 0.2972, 0.2038, 0.1869], ["Br", "2i", 0.0716, 0.4812, 0.2103], ["Br", "2i", 0.2354, 0.1504, 0.4145], ["Br", "2i", 0.3024, 0.1189, 0.8572]]}}, "notes_on_the_results": {"notes": ["DFT reaches this structure both by itself and after a learned potential has taken the relaxation's first steps. No distortion of lower symmetry was looked for, except any that an order of spins or orbitals brings, so the crystal may be unstable against one.", "The crystal's relaxation moved far from the starting structure.", "The strongest bonds, judged by their lengths, form separate PtSe₂Br₆ groups, and the shortest contact between those is Se–Br at 3.29 Å.", "No moments survive from a start with parallel spins.", "The band gap is direct, at the zone-boundary point k = (0, 0.5, −0.5). Here k is in the reciprocal axes of the conventional cell.", "In our tests on crystals of molecules, so narrow a gap in r²SCAN+rVV10 was typically 25 to 40% narrower than HSE06's."]}, "run_times": {"relaxation_and_ground_state": ["r²SCAN+rVV10 single point (9 atoms, 40 k-points, spin-polarised): 7 s on 16 vCPUs (Intel Xeon).", "r²SCAN+rVV10 single point, 2 runs (9 atoms): 10 s (24 k-points) and 24 s (30 k-points, spin-polarised) on 4 vCPUs (Intel Xeon).", "r²SCAN+rVV10 relaxation, 5 runs (9 atoms): from 9 s (24 k-points, 6 steps) to 21 s (45 k-points, 8 steps) on 16 vCPUs (Intel Xeon), summing to 66 s.", "r²SCAN+rVV10 single point with band energies, 2 runs (9 atoms, 45 k-points): 7 s (bands at 37 k-points) and 10 s (bands at 140 k-points) on 16 vCPUs (Intel Xeon).", "r²SCAN+rVV10+SOC single point with band energies, 2 runs (9 atoms, 24 k-points): 11 s (bands at 12 k-points) and 17 s (with a search for the band edges over many further k-points) on 16 vCPUs (Intel Xeon).", "Together these used 34 vCPU-minutes."]}}